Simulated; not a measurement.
{"formula": "Ba4CrAs4", "space_group": "P4_2/nmc", "property": "altermagnetism and spin splitting", "method": {"name": "r²SCAN+rVV10", "program": "dft", "known_error": "Its classing of a given order agreed with a second analysis for all 137 antiferromagnets in our tests, so it is as sure as the calculated order and structure."}, "notes": ["The remaining notes are on the crystal's structure and ground state.", "r²SCAN puts the magnetic metals Cr, Fe and Co too low in energy beside many of their compounds, so one that has been made can seem unstable, most of all where that element is among its competing phases.", "Without a U, the gap in r²SCAN+rVV10 of a compound with moments on an open d shell can be several times too narrow.", "r²SCAN+rVV10 can choose the wrong magnetic order, or give one to a crystal that really has none."], "structure": {"origin_choice": 2, "cell": {"a": 9.34, "c": 6.871}, "sites": [["Ba", "8g", 0.25, 0.0233, 0.5772], ["Cr", "2a", 0.75, 0.25, 0.75], ["As", "8g", 0.25, 0.5321, 0.0592]], "relaxed_in": "r²SCAN+rVV10", "starting_structure": "a calculated one from the Alexandria database"}, "values": {"is_altermagnet": false, "largest_spin_moment_within_a_sphere_μB": 2.46}, "ground_state": {"method": "r²SCAN+rVV10", "program": "dft", "energy_above_hull_meV_per_atom": 75, "magnetic_order": "antiferromagnetic"}, "notes_on_the_results": {"notes": ["In the calculated order, spins are opposed in all of the Cr–Cr pairs at 6.87 Å and in half at 7.44 Å. The real crystal's pattern can be another.", "It isn't an altermagnet, since a translation takes one spin's atoms to the other's, which makes the two spins' bands the same at every k-point. None of the orders that were searched is one."]}}